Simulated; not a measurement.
{"formula": "K2ScSi4O10F", "space_group": "I4/m", "property": "large polarons", "method": {"name": "r²SCAN, by Fröhlich's model and Feynman's solution of it, from the band masses, the Born charges and the vibrations at Γ", "program": "dft", "known_error": "In our tests on six simple semiconductors and halides, the electrons' coupling lay within 20% of the value that follows from measurements in five (listed by Devreese, arXiv:cond-mat/0004497) and was half of it in CuCl (whose measured phonon we took from memory), and holes, edges of d or f bands and compounds of Pb, Bi or Po weren't tested."}, "notes": ["Masses are in electron masses, at the polar phonons' energy from each band edge, and α is the Fröhlich coupling. The model leaves out short-range forces, which can trap a carrier whatever its α.", "Here k is in the reciprocal vectors of the cell that is given.", "The remaining notes are on the crystal's structure and ground state.", "The gap in r²SCAN is typically 20 to 30% too narrow, by our tests."], "caution": "Some of these results are doubtful; see the notes after them.", "values": {"electron_frohlich_coupling": 2.8, "electron_polaron_binding_meV": 189, "electron_polaron_mass_m_e": 0.95, "hole_frohlich_coupling": 7.6, "hole_polaron_binding_meV": null, "hole_polaron_mass_m_e": null, "mean_longitudinal_polar_phonon_meV": 65}, "structure": {"cell": {"a": 11.221, "c": 8.169}, "sites": [["K", "8h", 0.1832, 0.1819, 0], ["Sc", "4e", 0, 0, 0.2551], ["Si", "16i", 0.0112, 0.6863, 0.3084], ["O", "8h", 0.183, 0.4466, 0], ["O", "16i", 0.0014, 0.1842, 0.2348], ["O", "16i", 0.1138, 0.6149, 0.2048], ["F", "2a", 0, 0, 0], ["F", "2b", 0, 0, 0.5]], "relaxed_in": "r²SCAN", "starting_structure": "a measured one from the Crystallography Open Database"}, "ground_state": {"method": "r²SCAN", "program": "dft", "energy_above_hull_meV_per_atom": 0, "magnetic_order": "none"}, "notes_on_the_results": {"notes": ["ε∞ is 2.46 and ε₀ is 6.24, and 1/ε∞ − 1/ε₀, as a mean over directions, is 0.247. The longitudinal polar modes that screen most lie between 18 and 145 meV. One mean stands for them only roughly.", "Electrons, at Γ: the conductivity mass is 0.54, and α uses ⟨√m⟩² = 0.54. Summed over the polar modes, α is 2.80, and with a mean phonon of 65 meV the length √(ħ/2mω) is 10.5 Å. The polaron is bound by 189 meV, and its mass is 0.95.", "Holes, at the zone-boundary point k = (1, 0, 0): the conductivity mass is 3.5, and α uses ⟨√m⟩² = 3.9. Summed over the polar modes, α is 7.60, and with a mean phonon of 65 meV the length √(ħ/2mω) is 3.9 Å. The polaron is bound by 583 meV, and its mass is 160. With the band's anisotropy, the coupling is taken to add to the polaron's mass as α = 8.54 would in a round band. By direction and band, the masses run from about 2.5 to 9.6 or more, so one mass stands for them only roughly. The polaron's binding and mass count as no value, since so strongly coupled a carrier may well trap itself and hop, which a large polaron's model doesn't describe."]}, "run_times": {"this_property": ["r²SCAN DFPT Γ-point phonons, permittivity and Born charges with their ground state (36 atoms, 3×3×3 k-mesh, further k-points of its own for the field's response): 70 s on 16 vCPUs (AMD EPYC).", "r²SCAN single point with band energies, 2 runs (36 atoms, 3×3×3 k-mesh, bands at 49 k-points): 17 to 19 s each on 16 vCPUs (AMD EPYC).", "Together these used 28 vCPU-minutes."]}}